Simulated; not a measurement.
{"what": "The least recoil energy that knocks Al off a surface, as in sputtering and in the ion step of plasma atomic layer etching", "surface": "bare Al(111), then modified (added O: 12 in the cell, or 14.5 per nm²)", "kick": "It's given to the Al atom, along the outward normal.", "series": "Other records change the material, its ending, the modifier, its coverage, the kicked atoms or the angle.", "method": "Born–Oppenheimer molecular dynamics in plane-wave PAW DFT, with r²SCAN in VASP, a cutoff of 400 eV and no dipole correction. It has a shifted 2×2 mesh, Gaussian smearing of 0.2 eV, whose free energy it follows, and the PAW files Al and O.", "search": "The kicked atoms are given one common velocity, and the rest start still, at 0 K. Velocity Verlet moves them on VASP's forces, with no thermostat and a time step that keeps each move under about 0.1 Å. As bonds stretch, the electrons are solved again from spin-polarised starts, and a lower state is taken. A trial near the threshold then goes back to about where that state became the lower. The energy that it still gains is added to the outward motion of the kicked atoms and their ligands. A trial ends once the leading atom has turned back, or has come clear, with whatever it carries, by 2.5 Å more than the covalent radii's sum and at least 4 Å, or by 0.8 Å less once it's over the whole slab and pulled by under 0.2 eV/Å. One that does neither in 1.6 ps or 700 steps, or that nears the slab's next image, counts as not leaving. One that is clear counts as leaving if it has energy to spare. That is its kinetic energy along the normal, less the binding that remains and the numerical drift of the total energy, of which a hot molecule, or one with atoms that weren't kicked, is charged only its rise's share. The binding comes from the slab and the fragment calculated apart, each neutral and as it stands. Kicks are tried until one that takes it off and one that doesn't lie within 6%. That assumes that a stronger kick never does less, which can fail where the atom runs into others or can take them with it. Where that seemed likely, a weaker kick was tried too.", "limits": "This is one site and one direction, and counts only the first flight. What leaves is taken to be neutral, and the electrons stay in their lowest state that was found. Their total spin is free to change, which a real flight may be too quick for, and would then cost more. There are no vibrations, which would spread the threshold, and no spin–orbit coupling, which would lower it for a heavy open-shell atom. It isn't the ion energy at which sputtering begins, since an ion passes on only part of its energy, and that has to be turned outwards.", "check_against_measurements": "Three thresholds in r²SCAN were checked against electron-beam damage. A threshold's largest part is the energy to free an atom, which was checked by 24 elements' cohesive energies, without zero-point or spin–orbit terms. In r²SCAN those are a mean of 0.36 eV (6%) off, and the differences between elements 0.51 eV (25%), of which 94% have the right sign. The three thresholds meet the marks that were set beforehand, but those differences miss theirs, of 20%, so a comparison between elemental solids is rough. Al's own cohesive energy is 3.61 eV, 6.5% over the measured one (Kittel, 2005). Its bonds to other elements weren't checked.", "slab": "Al₆₀O₁₂, over 83 Å². The slab was cut from the bulk crystal, with 5 atomic layers. The lowest 2 are held at the bulk's places. The modified layer is the lowest, in r²SCAN+rVV10 in our DFT code, of those that learned potentials proposed after 20,474 trial structures. A plasma leaves a layer that is less ordered, and often thicker. Its lattice is r²SCAN+rVV10's, from our DFT code. Its free atoms were relaxed in r²SCAN in VASP, to a largest force of 0.03 eV/Å.", "threshold_in_r²SCAN": {"eV": 9.98, "between_eV": [9.659, 10.19], "found": "where the spare energy vanishes, by interpolation", "the_Al_leaves_just_above_it_as": "Al", "ratio_to_the_frozen_removal_energy": 1.24}, "the_kicked_atoms": {"about": "In r²SCAN, before the kick. Bonds are judged by distance, up to 1.25 times the covalent radii's sum, but none is counted between a compound's cations, and only one for an H on a non-metal. Bader's charges scatter by about 0.1 e between like atoms.", "kicked_mass_Da": 27.0, "depth_of_the_Al_under_the_highest_atom_Å": 0.72, "bonds_to_the_rest_Å": {"Al–Al": [2.82, 2.82, 2.82, 2.82, 2.82, 2.82, 2.87, 2.88, 2.88], "Al–O": [1.78, 1.78, 1.78]}, "Bader_charges_e": {"the_kicked_Al": 2.0, "mean_of_the_atoms_that_hold_it": {"Al": 1.23, "O": -1.7}}}, "frozen_removal_energy": {"about": "The energy to take the kicked atoms far away with every atom frozen, theirs and the slab's, as single points on the r²SCAN structure. The slab and the free atoms are each neutral, and each the lowest that a few starting spins led to. The other methods start from r²SCAN's electronic states, and only rVV10 has long-range dispersion. Nothing relaxes, so it's more than a desorption energy.", "eV": {"r²SCAN": 8.06, "r²SCAN+rVV10": 8.24, "PBEsol": 7.86, "RPBE": 6.62}, "the_methods": "agree that it costs energy", "spread_eV": 1.63, "spread_%_of_r²SCAN's": 20.2, "moments_in_r²SCAN_μB": {"free Al": 1, "the slab that is left": 0.03}}, "trials_in_r²SCAN": [{"kick_eV": 9.659, "outcome": "Al comes clear, but would fall back", "after_fs": 161, "steps_calculated": 98, "highest_rise_Å": 5.5, "kinetic_energy_along_the_normal_eV": 0.12, "binding_that_remains_eV": 0.25, "spare_eV": -0.15, "gained_by_changes_of_spin_state_eV": 0.11, "drift_of_the_total_energy_%_of_the_kick": 0.1}, {"kick_eV": 10.19, "outcome": "Al leaves", "after_fs": 123, "steps_calculated": 65, "highest_rise_Å": 5.5, "kinetic_energy_along_the_normal_eV": 0.59, "binding_that_remains_eV": 0.48, "spare_eV": 0.1, "gained_by_changes_of_spin_state_eV": 0.06, "drift_of_the_total_energy_%_of_the_kick": 0.1}, {"kick_eV": 11.59, "outcome": "Al leaves", "after_fs": 84, "steps_calculated": 64, "highest_rise_Å": 5.37, "kinetic_energy_along_the_normal_eV": 2.65, "binding_that_remains_eV": 0.54, "spare_eV": 2.08, "gained_by_changes_of_spin_state_eV": 0.11, "drift_of_the_total_energy_%_of_the_kick": 0.2}], "the_slowest_flight_that_left": {"about": "In r²SCAN, after the kick of 10.19 eV. The rise, the kinetic energy and the pull are along the normal, for the centre of mass of the kicked atoms with any ligands that hung on them, less any that have broken away. Their moment is that within the PAW spheres, which hold only part of it.", "columns": ["fs", "rise_Å", "kinetic_energy_eV", "the_cell's_potential_energy_eV", "pull_back_eV_per_Å", "moment_μB"], "rows": [[6.4, 0.54, 9.43, 0.7, 1.62, 0.0], [13.06, 1.08, 9.04, 0.76, 0.46, 0.0], [18.69, 1.53, 8.61, 1.18, 1.81, 0.0], [25.83, 2.06, 6.97, 2.91, 4.0, 0.0], [32.57, 2.51, 5.23, 4.05, 3.45, 0.0], [42.06, 3.04, 3.72, 4.15, 2.47, 0.0], [53.35, 3.57, 2.62, 6.23, 1.6, 0.0], [64.4, 4.01, 1.88, 6.42, 1.87, 0.0], [81.0, 4.53, 0.98, 7.08, 1.22, 0.0], [102.0, 5.04, 0.73, 7.11, 0.36, 0.1]], "hardest_pull_eV_per_Å": 4.08, "at_a_rise_of_Å": 2.15, "as_Al_comes_clear": {"angle_from_the_normal_deg": 2, "kinetic_energy_of_its_sideways_motion_eV": 0.0, "kinetic_energy_of_the_slab_eV": 1.94, "largest_move_of_an_atom_of_the_slab_Å": 0.96}}, "least_energy_of_a_particle_that_could_give_the_kick": {"about": "By the kinematics of one elastic head-on collision, from the r²SCAN threshold. They hold only for one direct hit from behind the atom, as by an electron that has crossed a thin foil, and aren't thresholds for a plasma's ions.", "an_ion_eV": {"He": 22.2, "Ne": 10.2, "Ar": 10.4, "Kr": 13.5, "Xe": 17.6}, "an_electron_keV": 111.0}, "tests_of_the_method": {"The frozen removal energy in r²SCAN on a shifted 4×4 mesh": {"eV": 8.12, "difference_eV": 0.06, "difference_%": 0.7}}, "structure": {"about": "In Å, with atoms counted from 0.", "cell": [[9.77, 0.0, 0.0], [-4.885, 8.461, 0.0], [0.0, 0.0, 24.0]], "symbols": ["Al", "Al", "Al", "Al", "Al", "Al", "Al", "Al", "Al", "Al", "Al", "Al", "Al", "Al", "Al", "Al", "Al", "Al", "Al", "Al", "Al", "Al", "Al", "Al", "Al", "Al", "Al", "Al", "Al", "Al", "Al", "Al", "Al", "Al", "Al", "Al", "Al", "Al", "Al", "Al", "Al", "Al", "Al", "Al", "Al", "Al", "Al", "Al", "Al", "Al", "Al", "Al", "Al", "Al", "Al", "Al", "Al", "Al", "Al", "Al", "O", "O", "O", "O", "O", "O", "O", "O", "O", "O", "O", "O"], "positions": [[-1.628, 2.82, 2.0], [-1.628, 5.64, 2.0], [-4.071, 7.051, 2.0], [0.814, 1.41, 2.0], [0.814, 4.23, 2.0], [3.256, 0.0, 2.0], [3.256, 2.82, 2.0], [3.256, 5.64, 2.0], [0.814, 7.051, 2.0], [5.699, 1.41, 2.0], [5.699, 4.23, 2.0], [8.141, 0.0, 2.0], [-0.814, 1.41, 4.303], [-0.814, 4.23, 4.303], [-3.256, 5.64, 4.303], [1.628, 0.0, 4.303], [1.628, 2.82, 4.303], [-0.814, 7.051, 4.303], [4.071, 1.41, 4.303], [4.071, 4.23, 4.303], [1.628, 5.64, 4.303], [6.513, 0.0, 4.303], [6.513, 2.82, 4.303], [4.071, 7.051, 4.303], [-0.009, -0.013, 6.647], [-0.009, 2.807, 6.647], [-2.451, 4.217, 6.647], [-2.451, 7.037, 6.647], [2.434, 1.397, 6.647], [-0.009, 5.627, 6.647], [4.876, -0.013, 6.647], [4.876, 2.807, 6.647], [2.434, 4.217, 6.647], [2.434, 7.037, 6.647], [7.319, 1.397, 6.647], [4.876, 5.627, 6.647], [-4.076, 7.043, 8.961], [0.808, 1.403, 8.961], [-1.634, 2.813, 8.961], [-1.634, 5.633, 8.961], [3.251, -0.008, 8.96], [0.808, 4.223, 8.961], [0.808, 7.043, 8.961], [5.693, 1.402, 8.961], [3.251, 2.812, 8.961], [3.251, 5.633, 8.96], [8.136, -0.008, 8.961], [5.693, 4.223, 8.961], [-3.268, 5.623, 11.332], [1.616, -0.017, 11.332], [-0.826, 1.393, 11.332], [-0.826, 4.213, 11.332], [-0.826, 7.033, 11.332], [1.616, 2.803, 11.332], [1.616, 5.623, 11.332], [6.501, -0.017, 11.332], [4.059, 1.393, 11.332], [4.059, 4.213, 11.332], [4.059, 7.034, 11.332], [6.501, 2.803, 11.332], [-0.012, 5.623, 12.048], [7.315, 1.393, 12.047], [-4.897, 5.623, 12.048], [2.431, 4.213, 12.047], [-2.454, 7.034, 12.047], [2.431, 1.393, 12.047], [4.873, 2.803, 12.048], [2.43, 7.034, 12.047], [-0.012, -0.017, 12.048], [-2.454, 4.213, 12.048], [4.873, -0.017, 12.047], [-0.012, 2.803, 12.048]], "held_atoms": [0, 1, 2, 3, 4, 5, 6, 7, 8, 9, 10, 11, 12, 13, 14, 15, 16, 17, 18, 19, 20, 21, 22, 23], "kicked_atoms": [48], "direction_of_the_kick": [0, 0, 1], "moves_of_over_0.2_Å_by_the_end_of_the_trial_at_10.19_eV": {"Al 38": [-0.11, 0.15, 0.23], "Al 40": [-0.11, -0.2, 0.27], "Al 45": [0.18, -0.02, 0.23], "Al 48": [0.01, 0.03, 5.5], "Al 49": [0.05, -0.03, 0.72], "Al 51": [-0.05, -0.01, 0.64], "Al 52": [-0.05, 0.03, 0.72], "Al 57": [0.01, 0.05, 0.7], "Al 58": [0.01, -0.05, 0.64], "Al 59": [0.04, 0.04, 0.7], "O 60": [0.2, 0.0, 0.27], "O 62": [-0.35, 0.02, 0.8], "O 64": [0.19, 0.33, 0.88], "O 66": [-0.1, -0.17, 0.3], "O 68": [-0.1, 0.18, 0.27], "O 69": [0.19, -0.29, 0.8]}}, "run_times": ["r²SCAN relaxation in VASP (72 atoms): 566 s on 32 vCPUs (AMD EPYC).", "single point in VASP (r²SCAN), 7 runs (71 to 72 atoms): 118 to 561 s each on 32 vCPUs (AMD EPYC, Intel Xeon).", "single points of a free atom or molecule in VASP, in several spin states (r²SCAN) (1 atoms): 30 s on 16 vCPUs (AMD EPYC).", "a leg of a r²SCAN trajectory in VASP, 6 runs (72 atoms): 1,927 to 8,894 s each on 32 vCPUs (AMD EPYC, Intel Xeon).", "single points in VASP (r²SCAN, r²SCAN+rVV10, PBEsol, RPBE), 2 runs (71 to 72 atoms): 175 to 239 s each on 32 vCPUs (AMD EPYC).", "single points of a free atom or molecule in VASP, in several spin states (r²SCAN, r²SCAN+rVV10, PBEsol, RPBE) (1 atoms): 40 s on 16 vCPUs (AMD EPYC).", "r²SCAN single point in VASP, with Bader's charges by critic2 (72 atoms): 140 s on 32 vCPUs (AMD EPYC)."]}